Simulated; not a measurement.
{"formula": "UBrF2", "space_group": "Cmcm", "property": "Bader charges", "method": {"name": "r²SCAN+U (U = 1 eV on uranium), with Bader's analysis of the density", "program": "our DFT code", "known_error": "In our tests on over 100 crystals, our DFT code's and VASP's mean charges of an element differed by 0.01 e in the median, and by about 0.3 e at most, in perchlorates, where our DFT code's match a calculation with all the electrons."}, "notes": ["A Bader charge is not an oxidation state: in a salt it's usually smaller, and in an alloy it also counts how the atoms share the space.", "Our own script averages the atoms' charges, and gives any maximum of the density on a bond between two like atoms of a non-metal or metalloid to those atoms.", "The values leave out spin–orbit coupling.", "The remaining notes are on the crystal's structure and ground state.", "The ground state's moments on uranium are the spins alone, without the orbital moments that spin–orbit coupling brings. The real moments on uranium, and their order, may be quite different, or they may vanish.", "In our tests on UO₂, CeO₂ and CeF₃, the gap in r²SCAN+U was about 1 to 3 eV too narrow (against the measured gaps in Chen and Kaltsoyannis, J. Phys. Chem. C 126, 11426, 2022; Lukens et al., Chemical Science, 2023; and Itoh et al., Journal of Luminescence, 2009).", "With spin–orbit coupling a gap in r²SCAN+U is usually too narrow, so it needn't be nearer the real one than the gap without.", "r²SCAN+U can choose the wrong magnetic order, or give one to a crystal that really has none."], "caution": "The crystal's structure or ground state is in some doubt; see the notes after the results.", "values": {"mean_charges_e": {"U": 2.32, "Br": -0.7, "F": -0.81}, "mean_basin_volumes_Å3": {"U": 19.3, "Br": 33.9, "F": 13.1}}, "structure": {"cell": {"a": 4.02, "b": 10.934, "c": 7.226}, "sites": [["U", "4c", 0, 0.2239, 0.25], ["Br", "4c", 0, 0.946, 0.25], ["F", "8f", 0, 0.3158, 0.5655]], "relaxed_in": "r²SCAN+U (U = 1 eV on uranium)", "starting_structure": "a calculated one from the Alexandria database"}, "ground_state": {"method": "r²SCAN+U", "program": "our DFT code", "energy_above_hull_meV_per_atom": 12, "magnetic_order": "ferromagnetic", "kind_of_order_is_decided_in_this_method": false}, "notes_on_the_results": {"notes": ["The remaining notes are on the crystal's structure and ground state.", "The magnetic order is undecided, since the lowest states are too close to rank with confidence.", "The gap depends on the order: in r²SCAN+U and on the same k-points, another state, with opposed spins and no net moment, has a gap that is 0.09 eV wider."]}, "run_times": {"this_property": ["Our DFT code, r²SCAN+U single point with Bader charges (8 atoms, 288 k-points, spin-polarised): 98 s on 4 vCPUs (Intel Xeon)."]}}